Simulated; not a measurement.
{"material": "amorphous Ho₂O₃ on Ge", "family": "amorphous insulators on silicon, germanium and other cubic channels", "design": {"channel": "Ge", "host": "Ho", "guest": null, "share": 0.3, "nitrogen": 0}, "what": "one periodic stack of partly crystallised Ho₂O₃ and Ge(001), with two interfaces", "formula": "Ho48Ge88O88", "method": "A stack is periodic, with two abrupt interfaces on Ge(001), and has no native oxide, interlayer, hydrogen or fixed charge. The insulator has just enough extra anions to take the electrons of the faces' cut bonds. The insulator was melted and quenched between the faces by the learned potential PET-MAD, with every mass set to 25 u, under restraints that keep the channel whole, its back bonds free of anions, the anions apart and the film unpolarised. Then r²SCAN relaxed it for up to about eight steps at one k-point, with the channel's inner planes held, and lined up the two sides by the potentials at their atoms. The insulator's edges are medians over 6 cells of the glass alone, which PET-MAD quenched and r²SCAN relaxed. They are from PBE0 with 1/ε∞ of exact exchange, in one snapshot of PET-MAD's zero-point and 300 K vibrations. The channel's edges are HSE06's at r²SCAN's lattice, with the valence edge raised as spin–orbit coupling raises r²SCAN's. The code is our DFT code, but for the channel's lattice and spin–orbit shift and the glass's ε∞, which are VASP's.", "check_against_measurements": {"summary": "This method failed its check, against internal photoemission from one group on 12 channels and photoemission from seven groups on silicon. Between channels, a change in the insulator's conduction edge over the channel's valence edge was 0.68 eV off (root mean square), where 0.5 was allowed and predicting no change gives 0.70. A change of insulator was 0.69 eV off for electrons, against 0.64, and 0.87 for holes, against 0.92. Without silica, both were about twice as far off as predicting no change. Against internal photoemission, the conduction edges of insulators other than silica lay 0.5 eV too low on silicon, on average, and 0.5 eV too high on germanium. Barriers for holes were 0.7 eV too high on average, and Al₂O₃'s and HfO₂'s on silicon 0.9 to 2.3 eV too high. Nine of the alloy channels weren't compared, SiGe among them. The channel's gap, which the barrier for electrons subtracts, is unchecked, as are the density, the permittivity and the bonds.", "properties": {}}, "known_limit": "Where our DFT code holds a lanthanide's 4f shell in the core, it uses pslibrary's PAW files with an added f projector. That projector was set by agreement with VASP, so a repeat in VASP isn't wholly independent.", "caveats": ["The potential feels no long-range field, and it sets where the ions near the interface end up, and so the interface's dipole. Melting eight pairs again in r²SCAN moved their mean barriers by up to 0.7 eV, and the standard errors leave that out.", "A stack has a gap if r²SCAN gives it over 0.3 eV at its one k-point. The others are averaged in, and the mean is unsound if they are the majority.", "The learned potential treated Ho as Y. DFT has Ho with its 4f shell in the core, so the edges leave out any 4f levels.", "By our own rule, a cell is partly crystallised if its cations' strongest Bragg peak is over half a perfect crystal's. Glassy ones have 0.15 to 0.4 of it, and some lie between.", "The hybrid's gaps of these glasses can miss those of real films by about 2 eV either way. Silica's is 9.9 eV against a measured 8.9 (Afanas'ev and Stesmans, 2000)."], "this_stack": {"electron_barrier_ev": 2.383, "hole_barrier_ev": 2.243, "r2scan_gap_at_one_k_point_ev": 0.806}, "mean_of_all_stacks": {"electron_barrier_ev": 2.266, "hole_barrier_ev": 2.36, "percent_with_a_gap": 90.0}, "partly_crystallised": true, "strongest_bragg_peak_of_the_cations": 0.513, "mean_atom_of_the_channel_faces": {"bonds_to_insulator_anions": 2.0, "bonds_to_insulator_cations": 0.0, "bonds_along_the_face": 0.0, "share_with_under_four_bonds": 0.0}, "largest_force_left_ev_angstrom": 0.074, "quench_ps": 13.8, "structure_from_learned_potential": {"lattice_angstrom": [[11.361, 0.0, 0.0], [0.0, 11.361, 0.0], [0.0, 0.0, 32.87]], "sites_fractional": [["Ge", 0.0298, 0.0195, 0.4274], ["Ge", 0.2559, 0.2377, 0.439], ["Ge", 0.0041, 0.4834, 0.4421], ["Ge", 0.2767, 0.7652, 0.4282], ["Ge", 0.4842, 0.9724, 0.4326], ["Ge", 0.782, 0.2788, 0.4366], ["Ge", 0.5235, 0.5169, 0.4307], ["Ge", 0.7351, 0.7219, 0.4348], ["Ge", 0.1391, 0.3772, 0.3945], ["Ge", 0.3842, 0.1259, 0.3913], ["Ge", 0.1366, 0.8766, 0.3865], ["Ge", 0.3894, 0.6291, 0.3868], ["Ge", 0.6403, 0.3792, 0.3904], ["Ge", 0.8803, 0.1336, 0.3909], ["Ge", 0.6313, 0.869, 0.3907], ["Ge", 0.8872, 0.619, 0.3941], ["Ge", 0.0071, 0.2568, 0.3477], ["Ge", 0.2569, 0.0067, 0.3453], ["Ge", 0.0021, 0.7501, 0.3478], ["Ge", 0.2546, 0.5031, 0.3478], ["Ge", 0.5077, 0.2539, 0.3482], ["Ge", 0.7535, 0.0034, 0.3484], ["Ge", 0.5069, 0.7548, 0.3443], ["Ge", 0.7584, 0.5046, 0.3466], ["Ge", 0.125, 0.125, 0.3024], ["Ge", 0.375, 0.375, 0.3024], ["Ge", 0.125, 0.625, 0.3024], ["Ge", 0.375, 0.875, 0.3024], ["Ge", 0.625, 0.125, 0.3024], ["Ge", 0.875, 0.375, 0.3024], ["Ge", 0.625, 0.625, 0.3024], ["Ge", 0.875, 0.875, 0.3024], ["Ge", 0.0, 0.0, 0.2592], ["Ge", 0.25, 0.25, 0.2592], ["Ge", 0.0, 0.5, 0.2592], ["Ge", 0.25, 0.75, 0.2592], ["Ge", 0.5, 0.0, 0.2592], ["Ge", 0.75, 0.25, 0.2592], ["Ge", 0.5, 0.5, 0.2592], ["Ge", 0.75, 0.75, 0.2592], ["Ge", 0.125, 0.375, 0.216], ["Ge", 0.375, 0.125, 0.216], ["Ge", 0.125, 0.875, 0.216], ["Ge", 0.375, 0.625, 0.216], ["Ge", 0.625, 0.375, 0.216], ["Ge", 0.875, 0.125, 0.216], ["Ge", 0.625, 0.875, 0.216], ["Ge", 0.875, 0.625, 0.216], ["Ge", 0.0, 0.25, 0.1728], ["Ge", 0.25, 0.0, 0.1728], ["Ge", 0.0, 0.75, 0.1728], ["Ge", 0.25, 0.5, 0.1728], ["Ge", 0.5, 0.25, 0.1728], ["Ge", 0.75, 0.0, 0.1728], ["Ge", 0.5, 0.75, 0.1728], ["Ge", 0.75, 0.5, 0.1728], ["Ge", 0.125, 0.125, 0.1296], ["Ge", 0.375, 0.375, 0.1296], ["Ge", 0.125, 0.625, 0.1296], ["Ge", 0.375, 0.875, 0.1296], ["Ge", 0.625, 0.125, 0.1296], ["Ge", 0.875, 0.375, 0.1296], ["Ge", 0.625, 0.625, 0.1296], ["Ge", 0.875, 0.875, 0.1296], ["Ge", 0.9927, 0.0036, 0.0847], ["Ge", 0.2511, 0.2526, 0.0861], ["Ge", 0.9995, 0.4978, 0.0852], ["Ge", 0.2437, 0.759, 0.0863], ["Ge", 0.493, 0.0035, 0.085], ["Ge", 0.7501, 0.2538, 0.0868], ["Ge", 0.4968, 0.5026, 0.0871], ["Ge", 0.7469, 0.7547, 0.0844], ["Ge", 0.1375, 0.382, 0.0422], ["Ge", 0.3704, 0.1325, 0.0403], ["Ge", 0.118, 0.8807, 0.0407], ["Ge", 0.3756, 0.6365, 0.0468], ["Ge", 0.6269, 0.3814, 0.0454], ["Ge", 0.8706, 0.1355, 0.0413], ["Ge", 0.6208, 0.8859, 0.0412], ["Ge", 0.8672, 0.6188, 0.0424], ["Ge", 0.0115, 0.2563, 0.0011], ["Ge", 0.2148, 0.0369, 0.998], ["Ge", 0.0178, 0.7174, 0.003], ["Ge", 0.2544, 0.5258, 0.9992], ["Ge", 0.5159, 0.2515, 0.0012], ["Ge", 0.7173, 0.0381, 0.9989], ["Ge", 0.5026, 0.7463, 0.001], ["Ge", 0.7188, 0.5192, 0.9966], ["O", 0.2685, 0.9964, 0.5465], ["O", 0.5528, 0.769, 0.5558], ["O", 0.1536, 0.1328, 0.7254], ["O", 0.4308, 0.777, 0.956], ["O", 0.6168, 0.2559, 0.6458], ["O", 0.2138, 0.6886, 0.4672], ["Ho", 0.8444, 0.6446, 0.837], ["O", 0.3586, 0.0208, 0.7748], ["O", 0.4537, 0.2187, 0.8044], ["O", 0.5739, 0.9189, 0.8031], ["O", 0.1279, 0.6141, 0.9847], ["Ho", 0.6042, 0.1022, 0.7787], ["O", 0.4487, 0.4458, 0.4688], ["O", 0.3457, 0.805, 0.7244], ["O", 0.5905, 0.5063, 0.644], ["O", 0.0567, 0.0398, 0.6361], ["O", 0.6157, 0.1453, 0.9769], ["O", 0.6758, 0.7123, 0.8089], ["O", 0.5522, 0.2627, 0.5592], ["Ho", 0.417, 0.8911, 0.529], ["O", 0.9413, 0.529, 0.7852], ["Ho", 0.701, 0.6398, 0.6784], ["O", 0.3072, 0.5221, 0.9485], ["O", 0.0287, 0.9793, 0.5569], ["O", 0.7985, 0.5096, 0.5566], ["O", 0.8696, 0.0315, 0.714], ["O", 0.9604, 0.5246, 0.8779], ["O", 0.1085, 0.3241, 0.6596], ["O", 0.9522, 0.3406, 0.9625], ["Ho", 0.9475, 0.9054, 0.6705], ["Ho", 0.1479, 0.1286, 0.9029], ["O", 0.0577, 0.0227, 0.7954], ["Ho", 0.9357, 0.6508, 0.5955], ["O", 0.7404, 0.4699, 0.8307], ["Ho", 0.5057, 0.523, 0.9293], ["Ho", 0.8945, 0.8809, 0.9218], ["O", 0.5079, 0.4056, 0.8753], ["Ho", 0.9883, 0.6838, 0.7445], ["O", 0.5711, 0.7633, 0.6458], ["O", 0.8077, 0.9897, 0.6332], ["Ho", 0.6377, 0.1151, 0.5229], ["Ho", 0.9172, 0.1021, 0.5892], ["O", 0.7952, 0.7616, 0.5716], ["O", 0.308, 0.5855, 0.6422], ["Ho", 0.1981, 0.1504, 0.6579], ["O", 0.4119, 0.8445, 0.8565], ["Ho", 0.9748, 0.1331, 0.7531], ["O", 0.0437, 0.7377, 0.5479], ["Ho", 0.788, 0.405, 0.7725], ["O", 0.1473, 0.5944, 0.7214], ["Ho", 0.054, 0.4042, 0.8255], ["O", 0.9985, 0.9727, 0.4764], ["Ho", 0.9053, 0.8683, 0.5242], ["O", 0.8577, 0.5606, 0.651], ["O", 0.2016, 0.4704, 0.8638], ["O", 0.7238, 0.2354, 0.4823], ["Ho", 0.9447, 0.394, 0.6412], ["O", 0.551, 0.0467, 0.879], ["O", 0.9299, 0.7822, 0.7991], ["O", 0.3057, 0.7487, 0.561], ["O", 0.7801, 0.0128, 0.5483], ["O", 0.1088, 0.1473, 0.9769], ["O", 0.3166, 0.2015, 0.8803], ["Ho", 0.7528, 0.8705, 0.769], ["O", 0.7155, 0.4658, 0.9461], ["Ho", 0.0794, 0.8757, 0.8379], ["O", 0.0467, 0.5055, 0.4932], ["Ho", 0.6073, 0.8449, 0.8641], ["Ho", 0.1677, 0.8763, 0.5888], ["O", 0.5434, 0.5174, 0.5579], ["O", 0.3758, 0.1108, 0.6864], ["O", 0.9232, 0.2752, 0.7946], ["Ho", 0.4018, 0.792, 0.7897], ["Ho", 0.3013, 0.8429, 0.9093], ["O", 0.4093, 0.5904, 0.7926], ["Ho", 0.2143, 0.729, 0.6761], ["O", 0.6808, 0.2472, 0.736], ["O", 0.377, 0.8673, 0.4542], ["O", 0.7692, 0.971, 0.9559], ["O", 0.2866, 0.2465, 0.4913], ["Ho", 0.659, 0.896, 0.5976], ["O", 0.4853, 0.3264, 0.9561], ["Ho", 0.6784, 0.6443, 0.5302], ["Ho", 0.1238, 0.5766, 0.9106], ["Ho", 0.6626, 0.3962, 0.5942], ["O", 0.2506, 0.9938, 0.949], ["O", 0.2228, 0.3549, 0.787], ["O", 0.9582, 0.7352, 0.9553], ["Ho", 0.4761, 0.1535, 0.6127], ["O", 0.6273, 0.6167, 0.4569], ["O", 0.8253, 0.7637, 0.7141], ["Ho", 0.2897, 0.5037, 0.7498], ["O", 0.1415, 0.7523, 0.8911], ["Ho", 0.344, 0.3526, 0.8442], ["O", 0.5249, 0.014, 0.5655], ["O", 0.2934, 0.8859, 0.6432], ["Ho", 0.4164, 0.377, 0.5275], ["O", 0.7835, 0.7644, 0.4831], ["O", 0.9859, 0.0121, 0.8855], ["O", 0.6184, 0.9817, 0.7261], ["Ho", 0.1851, 0.625, 0.5266], ["O", 0.8435, 0.2924, 0.599], ["O", 0.5723, 0.0134, 0.6433], ["Ho", 0.3877, 0.0474, 0.8417], ["O", 0.1398, 0.1258, 0.4453], ["O", 0.8926, 0.3766, 0.4584], ["O", 0.6835, 0.5075, 0.7278], ["Ho", 0.3283, 0.2045, 0.7479], ["Ho", 0.8584, 0.3818, 0.9075], ["O", 0.0517, 0.7638, 0.634], ["O", 0.3931, 0.3713, 0.7196], ["O", 0.0206, 0.2205, 0.5444], ["Ho", 0.4546, 0.6485, 0.6019], ["Ho", 0.9397, 0.3866, 0.5359], ["O", 0.7982, 0.7999, 0.8768], ["Ho", 0.5736, 0.2173, 0.9039], ["O", 0.5947, 0.6197, 0.9863], ["O", 0.2218, 0.9839, 0.8688], ["O", 0.7558, 0.233, 0.8859], ["Ho", 0.8837, 0.1389, 0.8475], ["O", 0.5576, 0.6521, 0.8847], ["O", 0.0787, 0.8363, 0.7143], ["O", 0.2116, 0.8114, 0.7975], ["O", 0.7842, 0.0512, 0.7986], ["O", 0.2852, 0.481, 0.5559], ["Ho", 0.5694, 0.5564, 0.8296], ["Ho", 0.571, 0.3761, 0.6961], ["Ho", 0.7064, 0.0949, 0.6812], ["Ho", 0.4518, 0.9226, 0.6831], ["O", 0.0392, 0.4766, 0.5905], ["O", 0.0165, 0.2661, 0.8742], ["Ho", 0.1349, 0.096, 0.5158], ["Ho", 0.1954, 0.9443, 0.7503], ["O", 0.3098, 0.2528, 0.6118], ["Ho", 0.227, 0.427, 0.6166], ["O", 0.5334, 0.0102, 0.481]]}, "structure_after_r2scan": {"lattice_angstrom": [[11.361, 0.0, 0.0], [0.0, 11.361, 0.0], [0.0, 0.0, 32.87]], "sites_fractional": [["Ge", 0.023, 0.0146, 0.4272], ["Ge", 0.2474, 0.2299, 0.4381], ["Ge", 0.9917, 0.474, 0.4409], ["Ge", 0.2698, 0.7606, 0.4273], ["Ge", 0.4787, 0.9674, 0.4323], ["Ge", 0.7722, 0.2705, 0.4343], ["Ge", 0.5175, 0.5137, 0.4297], ["Ge", 0.7288, 0.7181, 0.4343], ["Ge", 0.1338, 0.3733, 0.3949], ["Ge", 0.38, 0.1221, 0.3916], ["Ge", 0.1312, 0.8742, 0.3864], ["Ge", 0.384, 0.6263, 0.3864], ["Ge", 0.6344, 0.3768, 0.3895], ["Ge", 0.8768, 0.1288, 0.39], ["Ge", 0.6266, 0.866, 0.3908], ["Ge", 0.8812, 0.616, 0.3942], ["Ge", 0.0047, 0.2538, 0.3472], ["Ge", 0.2537, 0.0037, 0.3451], ["Ge", 0.9986, 0.747, 0.3471], ["Ge", 0.2504, 0.4995, 0.3472], ["Ge", 0.5036, 0.2504, 0.3473], ["Ge", 0.7502, 0.9999, 0.3475], ["Ge", 0.5035, 0.7516, 0.3439], ["Ge", 0.755, 0.5019, 0.3459], ["Ge", 0.125, 0.125, 0.3024], ["Ge", 0.375, 0.375, 0.3024], ["Ge", 0.125, 0.625, 0.3024], ["Ge", 0.375, 0.875, 0.3024], ["Ge", 0.625, 0.125, 0.3024], ["Ge", 0.875, 0.375, 0.3024], ["Ge", 0.625, 0.625, 0.3024], ["Ge", 0.875, 0.875, 0.3024], ["Ge", 0.0, 0.0, 0.2592], ["Ge", 0.25, 0.25, 0.2592], ["Ge", 0.0, 0.5, 0.2592], ["Ge", 0.25, 0.75, 0.2592], ["Ge", 0.5, 0.0, 0.2592], ["Ge", 0.75, 0.25, 0.2592], ["Ge", 0.5, 0.5, 0.2592], ["Ge", 0.75, 0.75, 0.2592], ["Ge", 0.125, 0.375, 0.216], ["Ge", 0.375, 0.125, 0.216], ["Ge", 0.125, 0.875, 0.216], ["Ge", 0.375, 0.625, 0.216], ["Ge", 0.625, 0.375, 0.216], ["Ge", 0.875, 0.125, 0.216], ["Ge", 0.625, 0.875, 0.216], ["Ge", 0.875, 0.625, 0.216], ["Ge", 0.0, 0.25, 0.1728], ["Ge", 0.25, 0.0, 0.1728], ["Ge", 0.0, 0.75, 0.1728], ["Ge", 0.25, 0.5, 0.1728], ["Ge", 0.5, 0.25, 0.1728], ["Ge", 0.75, 0.0, 0.1728], ["Ge", 0.5, 0.75, 0.1728], ["Ge", 0.75, 0.5, 0.1728], ["Ge", 0.125, 0.125, 0.1296], ["Ge", 0.375, 0.375, 0.1296], ["Ge", 0.125, 0.625, 0.1296], ["Ge", 0.375, 0.875, 0.1296], ["Ge", 0.625, 0.125, 0.1296], ["Ge", 0.875, 0.375, 0.1296], ["Ge", 0.625, 0.625, 0.1296], ["Ge", 0.875, 0.875, 0.1296], ["Ge", 0.9932, 0.0019, 0.0846], ["Ge", 0.2514, 0.2515, 0.0857], ["Ge", 0.9985, 0.4974, 0.0848], ["Ge", 0.2452, 0.7568, 0.0864], ["Ge", 0.4934, 0.0011, 0.0844], ["Ge", 0.7501, 0.253, 0.0864], ["Ge", 0.4967, 0.502, 0.0869], ["Ge", 0.7475, 0.7526, 0.0841], ["Ge", 0.1347, 0.3792, 0.0414], ["Ge", 0.3679, 0.1282, 0.0388], ["Ge", 0.1184, 0.877, 0.0406], ["Ge", 0.3735, 0.6325, 0.0453], ["Ge", 0.6233, 0.3782, 0.0443], ["Ge", 0.8691, 0.1318, 0.0403], ["Ge", 0.6184, 0.8792, 0.0398], ["Ge", 0.8654, 0.6162, 0.0404], ["Ge", 0.0121, 0.25, 0.0004], ["Ge", 0.2126, 0.0289, 0.9961], ["Ge", 0.0173, 0.7175, 0.0022], ["Ge", 0.2478, 0.5246, 0.9977], ["Ge", 0.5139, 0.2465, 0.9998], ["Ge", 0.7152, 0.033, 0.9982], ["Ge", 0.4988, 0.7397, 0.9983], ["Ge", 0.7121, 0.514, 0.9942], ["O", 0.2574, 0.9877, 0.5455], ["O", 0.5413, 0.7646, 0.5551], ["O", 0.1386, 0.1261, 0.7251], ["O", 0.4252, 0.7739, 0.9539], ["O", 0.6037, 0.2467, 0.6447], ["O", 0.205, 0.6831, 0.4657], ["Ho", 0.8321, 0.6301, 0.8354], ["O", 0.3434, 0.006, 0.7754], ["O", 0.4399, 0.2041, 0.8024], ["O", 0.5632, 0.9028, 0.7999], ["O", 0.1228, 0.6123, 0.9815], ["Ho", 0.5936, 0.0875, 0.7774], ["O", 0.4423, 0.4465, 0.4684], ["O", 0.3304, 0.7988, 0.7222], ["O", 0.5802, 0.496, 0.6444], ["O", 0.0488, 0.0283, 0.6355], ["O", 0.6143, 0.1409, 0.9765], ["O", 0.6644, 0.6991, 0.8086], ["O", 0.5412, 0.2573, 0.5584], ["Ho", 0.4075, 0.8858, 0.528], ["O", 0.9319, 0.5167, 0.7838], ["Ho", 0.6923, 0.6277, 0.6773], ["O", 0.3026, 0.513, 0.9474], ["O", 0.0189, 0.9721, 0.5563], ["O", 0.7839, 0.5013, 0.5547], ["O", 0.8602, 0.0232, 0.711], ["O", 0.9528, 0.5103, 0.8759], ["O", 0.0914, 0.3157, 0.6557], ["O", 0.9587, 0.3325, 0.9601], ["Ho", 0.9371, 0.8958, 0.6686], ["Ho", 0.1347, 0.1126, 0.9013], ["O", 0.0463, 0.0057, 0.793], ["Ho", 0.9254, 0.6447, 0.5935], ["O", 0.7268, 0.4594, 0.8266], ["Ho", 0.4984, 0.5086, 0.9268], ["Ho", 0.8772, 0.8747, 0.9186], ["O", 0.4986, 0.39, 0.8729], ["Ho", 0.9816, 0.6771, 0.7447], ["O", 0.5646, 0.7543, 0.644], ["O", 0.7968, 0.981, 0.6316], ["Ho", 0.6283, 0.1092, 0.5229], ["Ho", 0.9079, 0.0936, 0.5888], ["O", 0.7846, 0.7546, 0.5698], ["O", 0.2913, 0.5733, 0.6387], ["Ho", 0.1823, 0.1462, 0.6581], ["O", 0.3991, 0.8359, 0.8541], ["Ho", 0.9617, 0.1181, 0.7525], ["O", 0.0345, 0.7311, 0.5464], ["Ho", 0.7818, 0.3939, 0.7703], ["O", 0.1392, 0.5848, 0.721], ["Ho", 0.0451, 0.3907, 0.8237], ["O", 0.9891, 0.9669, 0.476], ["Ho", 0.8946, 0.8628, 0.524], ["O", 0.8438, 0.5537, 0.6473], ["O", 0.1936, 0.4551, 0.862], ["O", 0.7081, 0.2215, 0.4784], ["Ho", 0.9294, 0.3877, 0.638], ["O", 0.5425, 0.0417, 0.8746], ["O", 0.917, 0.7693, 0.7991], ["O", 0.2951, 0.7395, 0.5571], ["O", 0.7713, 0.0073, 0.5477], ["O", 0.1062, 0.139, 0.9759], ["O", 0.2962, 0.187, 0.8768], ["Ho", 0.7402, 0.8572, 0.7676], ["O", 0.7146, 0.4558, 0.9444], ["Ho", 0.0693, 0.8615, 0.8359], ["O", 0.0336, 0.4988, 0.4918], ["Ho", 0.5937, 0.8264, 0.8603], ["Ho", 0.1593, 0.8629, 0.5865], ["O", 0.5295, 0.5137, 0.5583], ["O", 0.3532, 0.0885, 0.6869], ["O", 0.9136, 0.2623, 0.7932], ["Ho", 0.3847, 0.7828, 0.787], ["Ho", 0.2905, 0.8302, 0.9071], ["O", 0.4008, 0.5836, 0.7882], ["Ho", 0.2012, 0.7159, 0.6744], ["O", 0.6687, 0.2332, 0.7342], ["O", 0.3699, 0.8629, 0.453], ["O", 0.7621, 0.9723, 0.9534], ["O", 0.2822, 0.2434, 0.4897], ["Ho", 0.6477, 0.8894, 0.5967], ["O", 0.4832, 0.3165, 0.9538], ["Ho", 0.6666, 0.6395, 0.53], ["Ho", 0.1186, 0.5611, 0.9077], ["Ho", 0.6489, 0.3914, 0.5937], ["O", 0.2419, 0.9826, 0.9468], ["O", 0.2136, 0.3437, 0.7859], ["O", 0.9586, 0.7511, 0.9557], ["Ho", 0.4658, 0.1469, 0.6109], ["O", 0.6205, 0.6134, 0.4556], ["O", 0.8165, 0.7503, 0.714], ["Ho", 0.2797, 0.4896, 0.7485], ["O", 0.1379, 0.7336, 0.8872], ["Ho", 0.3342, 0.3358, 0.8424], ["O", 0.5148, 0.0079, 0.5643], ["O", 0.2964, 0.8517, 0.6378], ["Ho", 0.4085, 0.3745, 0.5261], ["O", 0.7744, 0.7594, 0.4829], ["O", 0.973, 0.9999, 0.882], ["O", 0.6096, 0.9713, 0.7244], ["Ho", 0.1743, 0.6172, 0.5245], ["O", 0.83, 0.285, 0.5965], ["O", 0.5595, 0.0065, 0.642], ["Ho", 0.375, 0.0357, 0.8408], ["O", 0.1315, 0.1204, 0.4459], ["O", 0.881, 0.3673, 0.4574], ["O", 0.6779, 0.4925, 0.7254], ["Ho", 0.3166, 0.1906, 0.7472], ["Ho", 0.8585, 0.3668, 0.9069], ["O", 0.0418, 0.7548, 0.6318], ["O", 0.3833, 0.3562, 0.7191], ["O", 0.0101, 0.2138, 0.544], ["Ho", 0.4399, 0.649, 0.6016], ["Ho", 0.9268, 0.3797, 0.535], ["O", 0.7806, 0.7798, 0.877], ["Ho", 0.571, 0.2079, 0.9014], ["O", 0.5886, 0.6124, 0.9819], ["O", 0.209, 0.9683, 0.8678], ["O", 0.7506, 0.2242, 0.8841], ["Ho", 0.8729, 0.1287, 0.8453], ["O", 0.5385, 0.6378, 0.8813], ["O", 0.0678, 0.8259, 0.7118], ["O", 0.1944, 0.7975, 0.7936], ["O", 0.7746, 0.0381, 0.7961], ["O", 0.2677, 0.4677, 0.5524], ["Ho", 0.5563, 0.5438, 0.8264], ["Ho", 0.5609, 0.3646, 0.6951], ["Ho", 0.6946, 0.0843, 0.6801], ["Ho", 0.4395, 0.9087, 0.6799], ["O", 0.0236, 0.4686, 0.588], ["O", 0.0057, 0.2533, 0.8721], ["Ho", 0.1226, 0.0879, 0.516], ["Ho", 0.1836, 0.9351, 0.7475], ["O", 0.2994, 0.2445, 0.6134], ["Ho", 0.2129, 0.4163, 0.6131], ["O", 0.5257, 0.003, 0.4812]]}, "definitions": "The barrier for holes is the channel's valence edge less the insulator's, and that for electrons is the insulator's conduction edge less the channel's. By our own rule, the glass's valence edge passes over one filled level for every 20 anions, which in oxides usually puts it 0.2 to 0.7 eV under the highest, and with nitrogen can put it further. Its conduction edge passes over up to as many empty levels that are spread over fewer than ten atoms.", "run_times": ["r²SCAN and HSE06 on the channel's crystal in our DFT code (8 atoms): 44 s on 16 vCPUs (Intel Xeon).", "melt, quench and vibrations of the glass with PET-MAD, 6 runs (95 atoms): 888 to 1,069 s each on 4 vCPUs (Intel Xeon).", "r²SCAN relaxation of the glass in our DFT code, 6 runs (95 atoms): 86 to 418 s each on 16 vCPUs (AMD EPYC).", "levels of the glass in our DFT code, once with HSE06 and twice with dielectric-dependent PBE0, 6 runs (95 atoms): 182 to 625 s each on 16 vCPUs (AMD EPYC, Intel Xeon).", "melt and quench of the insulator on the channel with PET-MAD, 10 runs (224 atoms): 903 to 1,505 s each on 16 vCPUs (AMD EPYC, Intel Xeon).", "r²SCAN relaxation of the stack in our DFT code, 10 runs (224 atoms): 329 to 1,108 s each on 16 vCPUs (AMD EPYC, Intel Xeon)."]}